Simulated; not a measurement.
{"formula": "AgBiMo4O14", "space_group": "I4", "property": "quasiparticle band gap", "method": {"name": "G₀W₀ from r²SCAN with the DFT code's correction for the incomplete basis, without phonons or spin–orbit coupling, but for the values that name the coupling", "program": "The DFT code, with the basis correction from", "known_error": "In our tests on 29 compounds of Ag, G₀W₀ from r²SCAN with the basis correction and the self-energy's diagonal alone missed 16 measured band gaps by 0.2 eV on average (by 7% in the median) and by 0.4 at worst, and was too wide in 4 and too narrow in 12. It lay from 0.27 eV below to 0.70 eV above the 13 measured optical gaps, which excitons can lower, and differed from them by 9% in the median. Spin–orbit coupling was included in those tests."}, "notes": ["For the gap with spin–orbit coupling, each band edge is moved as the coupling moves it in r²SCAN.", "Excitons absorb light below this gap: by some tens of meV in a covalent semiconductor, by up to several tenths of an eV in an oxide, and by 1 to 4 eV where molecular ions or separate groups, such as NO₂⁻ or VO₄³⁻, hold them.", "Coordinates of k are in the reciprocal axes of the conventional cell."], "structure": {"cell": {"a": 8.939, "c": 8.26}, "sites": [["Ag", "2a", 0, 0, 0.0025], ["Bi", "2a", 0, 0, 0.4089], ["Mo", "8c", 0.1226, 0.3333, 0.7178], ["O", "4b", 0, 0.5, 0.1828], ["O", "8c", 0.0656, 0.2449, 0.8917], ["O", "8c", 0.1039, 0.2095, 0.5556], ["O", "8c", 0.1097, 0.8091, 0.2365]], "relaxed_in": "r²SCAN", "starting_structure": "a calculated one from the Open Quantum Materials Database"}, "values": {"band_gap_eV": 4.96, "gap_type": "indirect, but nearly direct", "valence_top_at": "zone-boundary point k = (0.5, 0, 0.5)", "conduction_bottom_at": "near k = (0, 0, 0.63)", "least_direct_gap_eV": 4.98, "least_direct_gap_at": "near k = (0, 0, 0.63)", "numerical_error_eV": 0.25, "quasiparticle_weight_at_valence_top": 0.73, "quasiparticle_weight_at_conduction_bottom": 0.78, "gap_between_the_same_states_in_r²SCAN_eV": 2.82, "gap_between_the_same_states_with_bare_exchange_eV": null, "band_gap_with_spin_orbit_eV": 4.65, "gap_type_with_spin_orbit": "direct, or nearly so", "valence_top_with_spin_orbit_at": "near k = (0, 0, 0.5)", "conduction_bottom_with_spin_orbit_at": "near k = (0, 0, 0.5)", "least_direct_gap_with_spin_orbit_eV": 4.65}, "ground_state": {"method": "r²SCAN", "program": "dft", "energy_above_hull_meV_per_atom": 45, "band_gap_eV": 2.82, "band_gap_with_spin_orbit_eV": 2.49, "magnetic_order": "none"}, "notes_on_the_results": {"notes": ["Other k-points, in another valley or along a flat band, lie so near an edge in energy that whether the gap is direct is too close to tell. Taken at face value, the valence band is 0.01 eV lower at the zone-boundary point k = (0.5, 0.5, 0.5) than at the zone-boundary point k = (0.5, 0, 0.5), and the conduction band is 0.04 eV higher at the zone-boundary point k = (1, 0, 0) than at a point near k = (0, 0, 0.63).", "On 16 k-points, with the screening and the empty bands cut off at 100 eV, G₀W₀'s gap is an unconverged 4.72 eV between the final edge states. Extrapolating the mesh, from 8 and 16 points, changes that by 0.00 eV. The DFT code's own correction for the incomplete basis, taken from two further runs on that finer mesh, one without it and one with it and with the program's own choice of bands and screening cutoff, changes it by +0.25 eV. An edge lies between the mesh's points, where the correction is interpolated. The numerical error is about ±0.25 eV, mostly from the basis. The basis's share of that error isn't measured for this crystal, but is taken as 40% of the correction, and at least 0.25 eV.", "An edge lies at a k-point that only the coarser mesh has, so the gap with bare exchange isn't given.", "The compact d levels of Ag converge very slowly with the basis in GW, so where they form a band edge, the gap rests on the DFT code's correction for that basis, and may be off by a few tenths of an eV.", "As is usual, this G₀W₀ takes only the self-energy's diagonal, and linearises the quasiparticle equation. The weights Z are from the runs without the basis correction.", "The DFT code gives the quasiparticle levels and their correction for the basis, and our own scripts extrapolate them in k-points and interpolate them onto a denser mesh of k-points."]}, "run_times": {"this_property": ["G₀W₀@r²SCAN quasiparticle energies with their ground state (20 atoms, 2×2×2 k-mesh, 836 bands, 100 eV screening cutoff): 48 s on 4 vCPUs (Intel Xeon).", "G₀W₀@r²SCAN quasiparticle energies with their ground state (20 atoms, 16 k-points, 836 bands, 100 eV screening cutoff): 67 s on 16 vCPUs (Intel Xeon).", "G₀W₀@r²SCAN quasiparticle energies without the basis correction, with their ground state (20 atoms, 16 k-points, 836 bands, 100 eV screening cutoff): 4.0 min on 4 vCPUs (Intel Xeon).", "G₀W₀@r²SCAN quasiparticle energies with the basis correction, with their ground state (20 atoms, 16 k-points, 545 bands, 100 eV screening cutoff): 4.1 min on 4 vCPUs (Intel Xeon).", "r²SCAN+SOC single point with band energies (20 atoms, 3×3×3 k-mesh, with a search for the band edges over many further k-points): 42 s on 16 vCPUs (Intel Xeon).", "r²SCAN single point with band energies (20 atoms, 3×3×3 k-mesh, bands at 4 k-points): 25 s on 4 vCPUs (Intel Xeon).", "Together these used 66 vCPU-minutes."]}}